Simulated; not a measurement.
{"fragment": "RuO2", "formula": "RuO2", "covered_by": "C*, 4 in the cell, or 3.9 a nm²", "face": "Ru(0001)", "about": "Part of a network of reactions for the thermal atomic layer deposition of Ru on itself. The slab was cut from the crystal at rev-vdW-DF2's lattice (a = 2.711, c = 4.276 Å), and is 6.4 Å thick, with its lowest 50% of atoms held. In rev-vdW-DF2's tests of this slab with Cl, CO and an adatom, a finer k-mesh than the energies' moved an energy of adsorption by up to 0.01 eV (0.5%), a wider cell (where the site was the same) by 0.01 eV (0.6%), and more held layers by 0.07 eV (3.3%), where the percentages are of those energies' mean size.", "method": "Plane-wave PAW DFT in our DFT code. rev-vdW-DF2 made the structures and vibrations, from starts that learned potentials proposed, and r²SCAN+rVV10, optB88-vdW and RPBE are single points on those structures. optB88-vdW is close kin to rev-vdW-DF2, so their agreement shows little. RPBE has no dispersion, so it binds large fragments too weakly, to the slab and to each other. A star marks what is adsorbed. Energies are electronic, with no zero-point energy unless they say so. PET-MAD ran with D3 dispersion. The slab is Ru64, with its lowest 32 atoms held, in a cell of 1.02 nm² by 22.5 Å, with a dipole correction. Its k-mesh is 2×2 shifted for structures and 3×3 shifted for energies, which are extrapolated from a Gaussian smearing of 0.2 eV. Each energy had a search for lower electronic states. rev-vdW-DF2's also tested for a magnet, and the other methods have spin only where it found one. In a bond or a structure the slab's atoms are marked (s) and the layer's (l), and z is from the slab's highest atom under the layer alone. Atoms count as bonded within 1.22 times the sum of their covalent radii plus 0.1 Å, and hollows of different stacking aren't told apart. Wavenumbers are with the slab held still, so by the reduced mass the stretch of a bond to one of its atoms is too low, by up to about half where that atom is much the lighter. The layer is held still too, so the stretch of a heavy atom's bond to one of its light atoms can be several times too low. The layer's copies are spectators, and whatever the equation names is added to them. Every structure has that same count, which stay whole on the slab but are arranged anew, and its energy is taken against the layer alone, as its own search arranged it, which needn't be the lowest way. What is added can squeeze the spectators into the rest of a small cell, which can cost more than on a wide face at this coverage. Only a metal atom that is added, bare or in a complex, may bond to spectators, and not if one of its ligands is their like. Any other bond to one counts as another species, and so as another step. Whether such a layer would form, or last at a process's temperature, isn't tested here.", "the_layer_alone_in_rev-vdW-DF2": {"copies_by_their_bonds": {"C to 3 Ru": 4}}, "known_errors": ["Against 9 binding energies of H, O and small molecules on Ru, Rh and Ir, derived from measurements, the mean absolute error was 0.33 eV (29% of the mean size) in rev-vdW-DF2, 0.49 (43%) in r²SCAN+rVV10, 0.33 (29%) in optB88-vdW and 0.29 (25%) in RPBE. In rev-vdW-DF2, all of them were too strong. RPBE's error is mostly that of NH₃ and two alkanes, which it binds too weakly or not at all. In rev-vdW-DF2, 7 differences between them of over 0.2 eV (0.61 on average) were 25% off, and 100% had the right sign. So rev-vdW-DF2 missed our pass mark (0.2 eV and 25%, with differences under 50% off and 85% right in sign). Trends between faces are barely tested. No measured case had a halogen, a precursor or a large ligand, or was on Mo or a compound.", "In all 26 whole reactions that were checked against tabulated enthalpies (of metal halides, carbonyls and RuO₄), all four methods put the way from the gaseous precursor to the film too far uphill, by a mean 1.6 to 1.9 eV a molecule (47% to 57% of the mean size). Their spread doesn't show this error, and how it's shared among the steps is unknown.", "That check is of clean faces. Among spectators only two values were checked, water's binding among O on Ru and CO's barrier to burning among O on Rh (with 0.44 of a layer, against the measured 0.5), and the mean absolute error was 0.18 eV (20% of the mean size) in rev-vdW-DF2, 0.33 (37%) in r²SCAN+rVV10, 0.18 (21%) in optB88-vdW and 0.27 (30%) in RPBE. These are too few for a pass.", "A lower arrangement may exist. A fragment that is no step's reactant has seldom had such a start.", "Of 161 random states and tops on covered faces, a search twice as long from another seed found one lower by over 0.1 eV for 29 (18%), by 1.12 eV at most, and only a higher one for 25. It found one for 1 of the 2 that had none.", "In 14 random cases with no spin in the narrower cells, VASP's r²SCAN+rVV10 gave the saddles' heights over their two ends within 0.008 eV of this program's on average (1.0% of their mean size), and 0.04 eV at worst."], "search": "The learned potential PET-MAD relaxed 56 starts, and then 32 changes to the lowest. Some were set aside, as it broke up (1 start). Another learned potential relaxed the lowest again. DFT relaxed 5 of the proposed structures.", "reaction": "RuO2(g) → RuO2*", "its_energy_eV": {"covered": {"rev-vdW-DF2": -4.67, "r²SCAN+rVV10": -4.98, "optB88-vdW": -4.58, "RPBE": -3.5, "range": "1.48 eV, 33% of their mean size (0.40 eV without RPBE)", "signs": "agree"}, "clean": {"rev-vdW-DF2": -5.03, "r²SCAN+rVV10": -5.51, "optB88-vdW": -4.96, "RPBE": -3.54}}, "rise_from_the_clean_face_eV": {"rev-vdW-DF2": 0.36, "r²SCAN+rVV10": 0.53, "optB88-vdW": 0.38, "RPBE": 0.04, "range": "0.49 eV, 150% of their mean size (0.17 eV without RPBE)", "signs": "agree"}, "in_rev-vdW-DF2": {"bonded": "Ru to 3 Ru; O to 2 Ru; Ru to a spectator's C", "bonded_on_the_clean_face": "Ru to 3 Ru; O to 2 Ru (×2)", "bonds_to_the_slab_Å": {"Ru1–Ru(s)": [2.57, 2.71, 2.74], "O2–Ru(s)": [2.05, 2.1]}, "own_bonds_Å": {"Ru1–O2": 1.99, "Ru1–O3": 1.68}, "bader_charge_e": -0.37, "bader_charges_e": {"Ru1": 1.1, "O2": -0.84, "O3": -0.63}, "work_function_eV": {"the_layer_alone": 5.69, "with_it": 5.99}, "wavenumbers_cm-1": "84 96 131 194 225 276 409 479 921", "to_the_nearest_spectators_Å": ["Ru1–C(l) 1.98", "O2–C(l) 3.10", "Ru1–C(l) 4.35"], "structure_Å": "Ru1 0.00 0.00 2.11; O2 -1.93 -0.10 1.65; O3 0.81 -0.41 3.52; Ru(s) 1.45 0.91 -0.03; Ru(s) 0.16 -1.41 -0.04; Ru(s) -1.37 0.93 -0.03; Ru(s) -2.62 -1.32 0.10; C(l) 0.12 1.75 1.19; C(l) -2.64 -3.05 1.04; C(l) 4.17 -0.63 1.02"}, "run_times": ["a search for a fragment's layers with the learned potential PET-MAD (84 atoms): 787 s on 16 vCPUs (AMD EPYC).", "anneals by molecular dynamics, and relaxations with a learned potential, and not DFT (68 atoms): 75 s on one shared H100.", "relaxations with a learned potential, and not DFT, 2 runs (68 to 71 atoms): 1 s each on one shared H100.", "rev-vdW-DF2 relaxation of a slab in our DFT code, 9 runs (68 to 71 atoms): 25 to 974 s each on 16 vCPUs (AMD EPYC, Intel Xeon).", "rev-vdW-DF2 single point on a slab in our DFT code, with a search for lower electronic states, 3 runs (68 to 71 atoms): 25 to 305 s each on 16 vCPUs (AMD EPYC).", "a search for a fragment's poses with the learned potential PET-MAD (67 atoms): 90 s on 16 vCPUs (AMD EPYC).", "a search for a fragment's poses among spectators with the learned potential PET-MAD (71 atoms): 141 s on 16 vCPUs (AMD EPYC).", "r²SCAN+rVV10 single point on a slab in our DFT code, with a search for lower electronic states, 2 runs (68 to 71 atoms): 135 to 256 s each on 16 vCPUs (AMD EPYC).", "optB88-vdW single point on a slab in our DFT code, with a search for lower electronic states, 2 runs (68 to 71 atoms): 33 to 59 s each on 16 vCPUs (AMD EPYC).", "RPBE single point on a slab in our DFT code, with a search for lower electronic states, 2 runs (68 to 71 atoms): 31 to 37 s each on 16 vCPUs (AMD EPYC).", "rev-vdW-DF2 force constants of an adsorbate by finite differences in our DFT code (71 atoms): 210 s on 16 vCPUs (AMD EPYC)."]}